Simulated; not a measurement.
{"formula": "W2Ni3Si", "space_group": "P6_3/mmc", "property": "Bader charges", "method": {"name": "r²SCAN, with Bader's analysis of the density", "program": "our DFT code", "known_error": "In our tests on over 100 crystals, our DFT code's and VASP's mean charges of an element differed by 0.01 e in the median, and by about 0.3 e at most, in perchlorates, where our DFT code's match a calculation with all the electrons."}, "notes": ["A Bader charge is not an oxidation state: in a salt it's usually smaller, and in an alloy it also counts how the atoms share the space.", "Our own script averages the atoms' charges, and gives any maximum of the density on a bond between two like atoms of a non-metal or metalloid to those atoms.", "Electrons between the atoms, as in an electride, count as an atom's unless the density has a maximum there.", "The values leave out spin–orbit coupling."], "caution": "The crystal's structure or ground state is in some doubt; see the notes after the results.", "values": {"mean_charges_e": {"W": 0.57, "Ni": -0.42, "Si": 0.14}, "mean_basin_volumes_Å3": {"W": 14.5, "Ni": 10.7, "Si": 11.0}}, "structure": {"cell": {"a": 4.722, "c": 7.471}, "sites": [["W", "4f", "1/3", "2/3", 0.0654], ["Ni", "6h", 0.8304, 0.6608, 0.25], ["Si", "2a", 0, 0, 0]], "relaxed_in": "r²SCAN", "starting_structure": "a calculated one from the Materials Project"}, "ground_state": {"method": "r²SCAN", "program": "our DFT code", "energy_above_hull_meV_per_atom": 7, "magnetic_order": "ferromagnetic", "kind_of_order_is_decided_in_this_method": false}, "notes_on_the_results": {"notes": ["The remaining notes are on the crystal's structure and ground state.", "The crystal lies 7 meV per atom above another structure of this formula, one from our own calculations in space group R-3m.", "The magnetic order is undecided, since the lowest states are too close to rank with confidence. DFT often gives a metal weak moments that the real one lacks, so this one's may not be real."]}, "run_times": {"this_property": ["Our DFT code, r²SCAN single point with Bader charges (12 atoms, 968 k-points, spin-polarised): 30 s on 16 vCPUs (AMD EPYC)."]}}